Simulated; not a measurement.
{"formula": "Zr2VZn", "space_group": "P4/mmm", "property": "relaxed structure and formation energy", "method": {"name": "r²SCAN", "program": "dft", "known_error": "On magnetic metals in our tests, it missed measured formation enthalpies by 0.08 eV per atom and volumes by 2% on average. Its competing phases and elements may have used any of our builds. Put on one zero, their energies agreed within 0.13 meV per atom in nine of ten, but about one magnetic run in fifty ended in another state."}, "notes": ["A learned potential took the relaxation's first steps, and DFT finished it. No distortion of lower symmetry was looked for, except any that an order of spins or orbitals brings, so the crystal may be unstable against one.", "The hull is built from a list of measured and predicted phases of these elements, in the same method. Most of those were relaxed by a learned potential and then loosely by DFT, which in a few left the potential's cell as it was.", "In our tests the cohesive energies of 22 transition metals missed by 0.4 eV per atom on average, and a compound carries its elements' errors in proportion.", "The states at the Fermi level are averaged over about 0.1 eV.", "The formation energy is relative to ω-Zr (lower in r²SCAN than its usual form), bcc V and hcp Zn.", "Our list of phases has no other structure of this formula, so none was compared.", "r²SCAN can give a metal moments that are too large, or that the real one lacks, and can choose the wrong order."], "structure": {"cell": {"a": 3.363, "c": 6.706}, "sites": [["Zr", "2g", 0, 0, 0.253], ["V", "1c", 0.5, 0.5, 0], ["Zn", "1d", 0.5, 0.5, 0.5]], "relaxed_in": "r²SCAN", "before_relaxation": {"source": "a calculated one from the Alexandria database", "space_group": "P4/mmm", "cell": {"a": 3.365, "c": 6.637}, "sites": [["Zr", "2g", 0, 0, 0.2447], ["V", "1c", 0.5, 0.5, 0], ["Zn", "1d", 0.5, 0.5, 0.5]]}}, "values": {"formation_energy_eV_per_atom": -0.177, "energy_above_hull_meV_per_atom": 0, "cohesive_energy_eV_per_atom": 4.56, "band_gap_eV": 0.0, "states_at_fermi_level_per_eV_per_atom": 0.37, "unenhanced_sommerfeld_coefficient_mJ_per_K2_per_mol_of_atoms": 0.88, "density_g_per_cm3": 6.54, "volume_Å3_per_atom": 18.96, "magnetic_order": "antiferromagnetic", "kind_of_order_is_decided_in_this_method": true, "net_moment_μB_per_formula_unit": 0.0, "dimensions_of_bonding": 3, "is_polar": false, "nearest_neighbours_Å": {"Zr–Zn": 2.9, "Zr–V": 2.92}, "neighbours": {"Zr": "4 Zn at 2.90 Å, 4 V at 2.92 Å and 6 Zr (1 at 3.31, 4 at 3.36 and 1 at 3.39 Å)", "V": "8 Zr at 2.92 Å, 2 Zn at 3.35 Å and 4 V at 3.36 Å", "Zn": "8 Zr at 2.90 Å, 2 V at 3.35 Å and 4 Zn at 3.36 Å"}, "lowest_mixture_of_other_formulas": [{"formula": "ZrZn", "space_group": "Pm-3m", "share_of_atoms": 0.5, "formation_energy_eV_per_atom": -0.322, "structure_is_from": "the Materials Project"}, {"formula": "V", "share_of_atoms": 0.25}, {"formula": "Zr", "share_of_atoms": 0.25}], "energy_above_that_mixture_meV_per_atom": -16}, "run_times": {"relaxation_and_ground_state": ["The learned potential PET-OMat, first guess at the structure, which DFT may not use (4 atoms): 17 s on 4 vCPUs (Intel Xeon).", "r²SCAN single point, 11 runs: from 4 s (4 atoms, 432 k-points, light settings) to 33 s (16 atoms, 128 k-points, spin-polarised, light settings) on 4 vCPUs (AMD EPYC), summing to 1.9 min.", "r²SCAN single point, 2 runs (spin-polarised): 16 s (8 atoms, 1,568 k-points) and 89 s (16 atoms, 784 k-points) on 16 vCPUs.", "r²SCAN relaxation (4 atoms, 486 k-points, spin-polarised, 5 steps): 11 s on 4 vCPUs (AMD EPYC).", "r²SCAN relaxation, 3 runs (spin-polarised): from 12 s (8 atoms, 256 k-points, 5 steps) to 21 s (16 atoms, 128 k-points, 5 steps) on 16 vCPUs (AMD EPYC), summing to 47 s.", "r²SCAN single point with band energies (8 atoms, 1,568 k-points, bands at 157 k-points, spin-polarised): 19 s on 16 vCPUs (AMD EPYC).", "Together these used 55 vCPU-minutes."]}}